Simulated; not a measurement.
{"formula": "Hg2BeTe3", "space_group": "Cmc2_1", "property": "point defect", "of": {"defect": "Te on Hg's site"}, "method": {"name": "HSE06 supercell at one k-point, with the atoms held where r²SCAN+rVV10 left them after a search in PBEsol, and corrected for its size", "program": "VASP 6.6.1, with our DFT code for the band gap and the permittivities, and pydefect 0.10.1 for the correction", "known_error": "This sort of defect wasn't checked systematically, but donors' levels deeper than 0.1 eV were 0.3 eV from measured ones on average, and anion vacancies' 0.5 eV."}, "notes": ["Charges from +4 to −2 were calculated, in a supercell of 48 atoms whose images lie 10.5 Å apart. There, at one mean-value k-point, away from Γ, VASP relaxed 25 defect structures with PBEsol, and then, with r²SCAN+rVV10, the best at each charge that the defect held. A relaxation stops, often at its first step in the second functional, once it is predicted to gain under 4 meV more in the first or 8 meV in the second, and that gain is counted. One that runs out of steps may have up to 50 meV left. The size correction (after Kumagai and Oba) uses a static permittivity of 15.8 to 15.9 by axis.", "Only the nearest neighbours are listed, so longer bonds may be left out.", "The remaining notes are on the crystal's structure and ground state.", "Without spin–orbit coupling, a narrow gap in r²SCAN+rVV10 of a compound of Sb, Te, Hg or Tl can be too wide as well as too narrow.", "With spin–orbit coupling a gap in r²SCAN+rVV10 is usually too narrow, so it needn't be nearer the real one than the gap without."], "caution": "Some of these results are doubtful; see the notes after them.", "values": {"host_band_gap_eV": 1.22, "stable_charges": [2, 1, 0, -2], "transition_levels": [{"charges": "+2/+1", "above_valence_band_eV": 0.08, "below_conduction_band_eV": 1.14}, {"charges": "+1/0", "above_valence_band_eV": 0.15, "below_conduction_band_eV": 1.07}, {"charges": "0/-2", "above_valence_band_eV": 1.02, "below_conduction_band_eV": 0.2}]}, "structure": {"cell": {"a": 13.102, "b": 7.596, "c": 7.195}, "sites": [["Hg", "8b", 0.1584, 0.1696, 0], ["Be", "4a", 0, 0.3459, 0.494], ["Te", "4a", 0, 0.3686, 0.8377], ["Te", "8b", 0.1506, 0.1866, 0.391]], "relaxed_in": "r²SCAN+rVV10", "starting_structure": "a calculated one from the Open Quantum Materials Database"}, "ground_state": {"method": "r²SCAN+rVV10", "program": "our DFT code", "energy_above_hull_meV_per_atom": 13, "magnetic_order": "none"}, "notes_on_the_results": {"notes": ["VASP then ran HSE06 on five of the defect's structures and on the perfect cell, with the atoms held. Those are the states that were stable in r²SCAN or might become so, and the hybrid hasn't tested any other charge. The valence-band top is the perfect cell's highest level, moved by r²SCAN's step from its k-point to the true top, and the gap of 1.2 eV is HSE06's by our DFT code. These values leave out spin–orbit coupling, which narrows the ground state's gap by 0.25 eV.", "As the Fermi level rises through the gap, the defect's charge goes from +2 to +1, then 0, then −2. (+2/+1) lies 0.08 eV above the valence-band top and 1.14 eV below the conduction-band bottom. (+1/0) lies 0.15 eV above the valence-band top and 1.07 eV below the conduction-band bottom. (0/−2) lies 1.02 eV above the valence-band top and 0.20 eV below the conduction-band bottom. It takes more than one electron at once (negative U), and there the charge −1 lies 0.10 eV higher.", "Counting from the valence-band top, the study from r²SCAN+rVV10's energies, in the same gap, has (+2/+1) at 0.07 eV; (+1/0) at 0.17 eV; (0/−2) at 0.90 eV.", "At a charge of +2, it has 4 Te at 2.91 to 3.11 Å, where Hg had 4 Te at 2.82 Å. At a charge of +1, with one unpaired electron and 81% of the atoms' spin on two Te, it has 4 Te at 2.92 to 3.31 Å, where Hg had 4 Te at 2.82 Å, and lies 0.5 Å off the site. At a charge of 0, it has 3 Te at 2.86 to 3.03 Å, where Hg had 4 Te at 2.82 Å (of which 1 Te is now 3.62 Å away), and lies 0.9 Å off the site. At a charge of −2, it has 1 Hg at 2.78 Å and 2 Te at 2.80 to 2.99 Å, where Hg had 4 Te at 2.82 Å (of which 2 Te are now 3.61 to 3.79 Å away), and lies 1.5 Å off the site, and one Te atom has moved 1.0 Å away from the defect's site.", "That near the valence-band top, and at so high a charge, (+2/+1) may not lie in the gap at all, given the error of the correction for the cell's size. That near the conduction-band bottom, and at so high a charge, (0/−2) may not lie in the gap at all, given the error of the correction for the cell's size.", "The charge +1 is stable by only 0.03 eV, which is within this method's error, so it may not be stable at all."]}, "run_times": {"this_property": ["Our DFT code, r²SCAN single point, 2 runs (12 atoms): 13 s (36 k-points) and 36 s (120 k-points) on 4 vCPUs (AMD EPYC).", "Our DFT code, r²SCAN single point with band energies (12 atoms, 72 k-points, bands at 76 k-points): 22 s on 16 vCPUs (Intel Xeon).", "Our DFT code, r²SCAN single point with band energies, 2 runs (12 atoms, bands at 4 k-points): 16 s (64 k-points) and 22 s (72 k-points) on 4 vCPUs.", "Our DFT code, HSE06 single point with band energies (12 atoms, 48 k-points, bands at 1 k-point): 4.3 min on 16 vCPUs (AMD EPYC).", "Our DFT code, r²SCAN DFPT Γ-point phonons, permittivity and Born charges with their ground state (12 atoms, 72 k-points, further k-points of its own for the field's response): 1.9 min on 16 vCPUs (AMD EPYC).", "pydefect, finite-size charge corrections, 28 runs: 2 to 3 s each on 4 vCPUs, summing to 75 s.", "Its runs, timed or not, include those on the perfect crystal, and the semilocal search for the defect's structures."]}}